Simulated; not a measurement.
{"material": "amorphous La₀.₅Sc₀.₅O₁.₂₉N₀.₁₄ on GaN", "family": "amorphous insulators on GaN and silicon carbide", "design": {"channel": "GaN", "host": "Sc", "guest": "La", "share": 0.5, "nitrogen": 0.1}, "what": "one cell of amorphous La₀.₅Sc₀.₅O₁.₂₉N₀.₁₄", "formula": "La20Sc20N6O51", "method": "Quenched from the melt with the learned potential PET-MAD, which also gave the vibrations, and relaxed with its cell in r²SCAN (our DFT code). The gap with vibrations is from one snapshot, so its difference from the gap at rest is noisy. A gap is at Γ. It passes over one filled level for every 20 anions, and up to as many empty ones that are spread over fewer than ten atoms. The optical permittivity is from r²SCAN in VASP.", "check_against_measurements": {"summary": "Barriers for holes were compared with 18 photoemission values from three groups, mostly of simple oxides on GaN. A change of insulator within one group's values was 0.63 eV off, against 1.03 eV for predicting no change, but among the metal oxides alone it was hardly better than predicting no change. Barriers for electrons failed the same check (1.6 eV off, no better than no change), and oxynitrides, the interface's own dipole and the other properties are unchecked.", "properties": {"barrier for holes": {"bar": "missed, with an error in a change of 0.63 eV, where 0.5 was allowed and predicting no change gives 1.03", "least_change_taken_as_resolved": "0.65 eV"}}, "failed": {"barrier for electrons": "an error in a change of 1.63 eV, against a bar of 0.50 and 1.60 for predicting no change"}}, "known_limit": "Against 12 measured cases on GaN and SiC, ten of this method's conduction edges were within about 0.8 eV, as often high as low. MgO's was about 3 eV too low, and that of an oxide of Al and Ti 1.5 eV too high. So a change in the barrier for electrons between insulators was no better than predicting none.", "caveats": ["By our own rule, a cell is partly crystallised if its cations' strongest Bragg peak is over half a perfect crystal's. Glassy ones have 0.15 to 0.4 of it, and some lie between.", "The hybrid's gaps of these glasses can miss those of real films by about 2 eV either way. Silica's is 9.9 eV against a measured 8.9 (Afanas'ev and Stesmans, 2000), and MgO's barriers on GaN are 2.3 eV for holes and 0.1 for electrons, against a measured 1.2 and 2.8 (Supardan and colleagues, 2019)."], "quench_ps": 13.8, "partly_crystallised": false, "density_g_cm3": 4.927, "optical_permittivity_zz": 4.277, "gap_ev": {"r2scan": 3.226, "hse06": 4.049, "dielectric_dependent_pbe0": 4.658, "dielectric_dependent_pbe0_with_vibrations": 4.409}, "cations": {"La": {"anions_around": 6.35, "median_bond_angstrom": 2.475}, "Sc": {"anions_around": 5.4, "median_bond_angstrom": 2.107}}, "largest_force_left_ev_angstrom": 0.042, "structure_from_learned_potential": {"lattice_angstrom": [[11.594, 0.0, 0.0], [0.0, 11.594, 0.0], [0.0, 0.0, 11.594]], "sites_fractional": [["O", 0.1942, 0.5389, 0.786], ["La", 0.8096, 0.6398, 0.0572], ["O", 0.5829, 0.6646, 0.4969], ["Sc", 0.3124, 0.9479, 0.4596], ["La", 0.4604, 0.0483, 0.7003], ["O", 0.9586, 0.4268, 0.7217], ["O", 0.4115, 0.4004, 0.9892], ["Sc", 0.6596, 0.2192, 0.1451], ["O", 0.704, 0.2786, 0.3061], ["O", 0.1524, 0.7231, 0.9898], ["O", 0.7601, 0.4894, 0.41], ["O", 0.3903, 0.6126, 0.6392], ["N", 0.5072, 0.3793, 0.7489], ["O", 0.9252, 0.1767, 0.4794], ["La", 0.3272, 0.4154, 0.6392], ["La", 0.1772, 0.1446, 0.8442], ["O", 0.9371, 0.5427, 0.1827], ["O", 0.9321, 0.589, 0.5359], ["La", 0.4963, 0.1993, 0.4066], ["Sc", 0.4471, 0.9865, 0.1965], ["N", 0.7798, 0.2474, 0.6795], ["O", 0.6205, 0.5845, 0.943], ["Sc", 0.7774, 0.6437, 0.4926], ["La", 0.0415, 0.376, 0.1223], ["La", 0.6396, 0.8832, 0.4941], ["O", 0.2005, 0.2908, 0.2445], ["O", 0.2139, 0.7843, 0.2065], ["Sc", 0.757, 0.8439, 0.777], ["O", 0.73, 0.063, 0.1012], ["O", 0.1924, 0.5279, 0.1628], ["O", 0.3866, 0.7239, 0.8923], ["O", 0.0587, 0.7906, 0.7484], ["Sc", 0.8584, 0.1794, 0.3161], ["La", 0.8922, 0.3843, 0.5425], ["O", 0.9617, 0.4711, 0.9452], ["Sc", 0.8189, 0.4274, 0.2614], ["Sc", 0.8942, 0.1146, 0.0445], ["O", 0.6828, 0.5087, 0.178], ["O", 0.7666, 0.7748, 0.3835], ["Sc", 0.0851, 0.6784, 0.1498], ["Sc", 0.3686, 0.7287, 0.2456], ["O", 0.8484, 0.7255, 0.8737], ["N", 0.9576, 0.8002, 0.1301], ["O", 0.8839, 0.2034, 0.8973], ["O", 0.9395, 0.0609, 0.219], ["Sc", 0.5492, 0.4776, 0.0692], ["Sc", 0.5032, 0.2792, 0.8888], ["O", 0.7477, 0.0363, 0.3874], ["N", 0.4355, 0.8715, 0.3397], ["O", 0.1723, 0.2913, 0.7143], ["Sc", 0.6441, 0.9678, 0.9794], ["La", 0.3385, 0.2392, 0.1055], ["Sc", 0.2808, 0.449, 0.2994], ["O", 0.3463, 0.1053, 0.5323], ["N", 0.503, 0.1487, 0.1972], ["Sc", 0.4129, 0.7158, 0.5021], ["O", 0.4829, 0.905, 0.0465], ["La", 0.9963, 0.8559, 0.9308], ["Sc", 0.0919, 0.4076, 0.8267], ["O", 0.8135, 0.9703, 0.9035], ["La", 0.2873, 0.5621, 0.9727], ["O", 0.2434, 0.384, 0.457], ["La", 0.2478, 0.7568, 0.7165], ["La", 0.1133, 0.9663, 0.2059], ["O", 0.7518, 0.7318, 0.6471], ["La", 0.8034, 0.38, 0.8513], ["La", 0.5798, 0.5979, 0.7227], ["Sc", 0.62, 0.3225, 0.6292], ["La", 0.563, 0.5063, 0.3586], ["La", 0.7999, 0.8966, 0.2301], ["La", 0.2953, 0.8878, 0.9763], ["O", 0.2699, 0.9562, 0.796], ["O", 0.764, 0.9836, 0.6656], ["O", 0.6296, 0.3276, 0.0085], ["O", 0.4627, 0.8756, 0.5937], ["La", 0.9486, 0.6326, 0.7205], ["O", 0.721, 0.4812, 0.658], ["O", 0.6082, 0.1085, 0.8659], ["Sc", 0.7702, 0.1157, 0.5507], ["O", 0.6059, 0.8414, 0.8503], ["N", 0.5903, 0.1418, 0.5694], ["O", 0.0618, 0.0394, 0.0014], ["O", 0.4502, 0.6403, 0.1123], ["La", 0.1374, 0.2162, 0.4299], ["O", 0.367, 0.1683, 0.8909], ["O", 0.957, 0.3363, 0.3295], ["O", 0.8543, 0.2649, 0.1342], ["O", 0.2937, 0.0286, 0.1268], ["Sc", 0.7696, 0.1122, 0.7964], ["O", 0.1823, 0.0307, 0.3768], ["O", 0.3695, 0.6054, 0.3646], ["Sc", 0.5409, 0.738, 0.989], ["O", 0.5079, 0.3766, 0.4986], ["O", 0.159, 0.3138, 0.9654], ["O", 0.2569, 0.7988, 0.5245], ["O", 0.6864, 0.8055, 0.0785], ["O", 0.4331, 0.4008, 0.2338]]}, "structure_after_r2scan": {"lattice_angstrom": [[11.566, -0.096, 0.07], [-0.096, 11.393, 0.474], [0.07, 0.474, 11.729]], "sites_fractional": [["O", 0.1639, 0.5843, 0.8207], ["La", 0.8135, 0.6239, 0.0477], ["O", 0.5679, 0.6606, 0.5213], ["Sc", 0.3159, 0.9467, 0.4501], ["La", 0.476, 0.0568, 0.6752], ["O", 0.9581, 0.4518, 0.7299], ["O", 0.4126, 0.4039, 0.9853], ["Sc", 0.6721, 0.2046, 0.1403], ["O", 0.7158, 0.2551, 0.3], ["O", 0.1858, 0.7663, 0.036], ["O", 0.7431, 0.4571, 0.4367], ["O", 0.3719, 0.6117, 0.6517], ["N", 0.5093, 0.373, 0.7356], ["O", 0.9349, 0.1607, 0.4821], ["La", 0.3331, 0.415, 0.618], ["La", 0.1763, 0.1615, 0.8448], ["O", 0.9321, 0.5335, 0.1954], ["O", 0.9296, 0.5851, 0.5235], ["La", 0.4994, 0.2267, 0.3851], ["Sc", 0.4596, 0.9773, 0.1948], ["N", 0.7893, 0.2614, 0.6612], ["O", 0.6162, 0.5809, 0.9501], ["Sc", 0.7633, 0.6157, 0.5153], ["La", 0.0346, 0.3695, 0.1324], ["La", 0.6476, 0.8682, 0.4954], ["O", 0.2044, 0.2853, 0.2475], ["O", 0.1665, 0.7572, 0.276], ["Sc", 0.7629, 0.8457, 0.7725], ["O", 0.7338, 0.0468, 0.0938], ["O", 0.1911, 0.5318, 0.1715], ["O", 0.3944, 0.7315, 0.8918], ["O", 0.0684, 0.8216, 0.747], ["Sc", 0.8694, 0.156, 0.3132], ["La", 0.9313, 0.3762, 0.5528], ["O", 0.9475, 0.468, 0.9591], ["Sc", 0.8083, 0.4164, 0.2859], ["Sc", 0.9005, 0.1061, 0.037], ["O", 0.6821, 0.4984, 0.1854], ["O", 0.7321, 0.7324, 0.3724], ["Sc", 0.0668, 0.6649, 0.1821], ["Sc", 0.3321, 0.7231, 0.2465], ["O", 0.8624, 0.7201, 0.8589], ["N", 0.9467, 0.7832, 0.1222], ["O", 0.8822, 0.2076, 0.8891], ["O", 0.9431, 0.0374, 0.2158], ["Sc", 0.5463, 0.4613, 0.0767], ["Sc", 0.5045, 0.2759, 0.8867], ["O", 0.7585, 0.0187, 0.392], ["N", 0.4206, 0.8511, 0.3336], ["O", 0.1672, 0.3231, 0.7227], ["Sc", 0.6552, 0.9623, 0.9697], ["La", 0.3349, 0.2357, 0.1068], ["Sc", 0.2814, 0.4425, 0.301], ["O", 0.3471, 0.1122, 0.5052], ["N", 0.5084, 0.1459, 0.1965], ["Sc", 0.3996, 0.7126, 0.5003], ["O", 0.4981, 0.9087, 0.0451], ["La", 0.0085, 0.8516, 0.9307], ["Sc", 0.085, 0.43, 0.8424], ["O", 0.8227, 0.9678, 0.8889], ["La", 0.2848, 0.5788, 0.9867], ["O", 0.2285, 0.3754, 0.4556], ["La", 0.2585, 0.779, 0.721], ["La", 0.1183, 0.9462, 0.2006], ["O", 0.7669, 0.7509, 0.6309], ["La", 0.7983, 0.3907, 0.8464], ["La", 0.5588, 0.5994, 0.7371], ["Sc", 0.6291, 0.3497, 0.6032], ["La", 0.5623, 0.5528, 0.3426], ["La", 0.7987, 0.8703, 0.2255], ["La", 0.3218, 0.9214, 0.959], ["O", 0.285, 0.9859, 0.7743], ["O", 0.74, 0.9958, 0.6634], ["O", 0.6313, 0.3234, 0.0065], ["O", 0.4584, 0.8815, 0.5806], ["La", 0.9653, 0.6615, 0.695], ["O", 0.7158, 0.506, 0.6688], ["O", 0.6133, 0.1155, 0.8592], ["Sc", 0.7645, 0.125, 0.5399], ["O", 0.6126, 0.8379, 0.8484], ["N", 0.5932, 0.1722, 0.5511], ["O", 0.066, 0.04, 0.9941], ["O", 0.4433, 0.6421, 0.1259], ["La", 0.1422, 0.1926, 0.4286], ["O", 0.363, 0.1662, 0.9132], ["O", 0.9547, 0.3225, 0.325], ["O", 0.8639, 0.2432, 0.1285], ["O", 0.3041, 0.0157, 0.1304], ["Sc", 0.7744, 0.1216, 0.7866], ["O", 0.1809, 0.0176, 0.366], ["O", 0.3584, 0.5988, 0.3721], ["Sc", 0.5428, 0.7339, 0.9978], ["O", 0.5007, 0.4039, 0.4833], ["O", 0.1561, 0.3205, 0.9725], ["O", 0.2503, 0.799, 0.5294], ["O", 0.6914, 0.7924, 0.0744], ["O", 0.4384, 0.4024, 0.2348]]}, "run_times": ["r²SCAN and HSE06 on the channel's crystal in our DFT code (4 atoms): 11 s on 16 vCPUs (Intel Xeon).", "melt, quench and vibrations of the glass with PET-MAD, 6 runs (97 atoms): 1,010 to 1,946 s each on 4 vCPUs (AMD EPYC, Intel Xeon).", "r²SCAN relaxation of the glass in our DFT code, 6 runs (97 atoms): 165 to 887 s each on 16 vCPUs (Intel Xeon).", "levels of the glass in our DFT code, once with HSE06 and twice with dielectric-dependent PBE0, 6 runs (97 atoms): 393 to 632 s each on 16 vCPUs (Intel Xeon).", "melt and quench of the insulator on the channel with PET-MAD, 10 runs (279 atoms): 744 to 1,573 s each on 16 vCPUs (AMD EPYC, Intel Xeon).", "r²SCAN relaxation of the stack in our DFT code, 10 runs (369 atoms): 526 to 1,465 s each on 16 vCPUs (AMD EPYC, Intel Xeon)."]}